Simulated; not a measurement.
{"title": "InCH₃(g) + H* → InH(CH₃)*, at a surface N atom on H-covered GaN(000-1)", "sort": "insertion in a surface bond", "process": "epitaxy on GaN from the vapour, or its doping, pretreatment or contamination", "equation": "InCH₃(g) + H* → InH(CH₃)*", "surface": "H-covered GaN(000-1): the face that ends in N. Three top atoms in four bear H. The site is a surface N atom. In the equation, * marks a group on the surface.", "molecules": ["monomethylindium"], "series": [{"series": "insertion in a surface bond, as the reaction changes (crystal: GaN; face: (000-1); cover of the other sites: H; at a surface N atom, with one top atom in four uncovered)", "what_changes": "the reaction", "here": "InCH₃(g) + H* → InH(CH₃)*"}, {"series": "insertion in a surface bond, as the face changes (reaction: InCH₃(g) + H* → InH(CH₃)*; crystal: GaN; cover of the other sites: H)", "what_changes": "the face", "here": "(000-1), at a surface N atom, with one top atom in four uncovered"}, {"series": "insertion in a surface bond, as the crystal changes (reaction: InCH₃(g) + H* → InH(CH₃)*; face: (000-1); cover of the other sites: H; at a surface N atom, with one top atom in four uncovered)", "what_changes": "the crystal", "here": "GaN"}], "method": {"slab": "The slab has 8 atomic layers, and was built at the bulk's r²SCAN+rVV10 lattice constants. Its lowest two layers are held, as is the underside's ending of H on three dangling bonds in four and NH₃ on the fourth. The top's reconstruction and cover were chosen, and weren't tested against others. For this record DFT relaxed all but the 45 held atoms of the slab's 126 (Ga₄₈N₅₁H₂₇), in a periodic cell of 11.01 by 11.01 Å at 120° (1.05 nm²) that is 27.5 Å high.", "dft": "Plane-wave PAW DFT in our DFT code, with a cutoff of 510 eV (around which the plane waves fade out), a 2×2 mesh of k-points shifted from Γ by 0.5 and 0.5 of a step, Gaussian smearing of 0.02 eV and a dipole correction. Each gas is one molecule in a box, at the same cutoff. Structures were converged on r²SCAN+rVV10's own forces, to 0.03 eV/Å unless a doubt says otherwise, by our optimiser, in which a learned potential only chooses the next point. Each energy is then a single point with a search for lower electronic states, magnetic ones included. The values in HSE06-D3(BJ), rev-vdW-DF2, RPBE and ωB97M-V are such single points on r²SCAN+rVV10's structures, and not those methods' own minima or saddles. RPBE has no dispersion term, so can put a state that dispersion binds, as it does a large adsorbed molecule, far too high.", "search": "Paths were searched with the potential PET-MAD (PET-MAD-S 1.6, learned from r²SCAN without spin), with D3(BJ) added. From 1 choice of reacting atoms it relaxed 112 poses with the bonds half made, tried to climb from 16 of them to saddles, and drove the bonds from 10 other starts, and found 10 paths, repeats included. 2 of the lowest paths were then tried in DFT. The record gives one that runs downhill from the gas if there is one, and otherwise the lowest, preferring those without side reactions. Each saddle has a negative curvature in DFT, and was followed down on both sides. A lower path, or another reaction altogether, may exist. Any barrier between the gas and the path's start wasn't searched for in DFT.", "zero_point_terms": "They are harmonic, from the vibrations of 10 atoms at and around the reacting bonds, with all the others held. Each is for r²SCAN+rVV10's own states, and needn't suit a method whose value is between others.", "warnings": "The optimiser's points go through the program's interface for dynamics, which can warn of a trajectory's energy whenever the search jumps to an unrelated structure. A real change of electronic state at a given structure shows against its single point, and is then listed as a doubt."}, "known_errors": ["This sort of step hasn't been checked against measurements. Where 17 of our saddles' energies from the gas were set against experiments, mostly for small molecules on silicon and metals, r²SCAN+rVV10 was off by 0.38 eV on average (70% of their mean size), and too low in 16. On the same structures the error was 0.30 eV (55%) in rev-vdW-DF2, 0.28 eV (51%) in RPBE.", "In 94 random steps of this kind, a second search with two to four times the tries found a path more than 0.1 eV lower, or one with no barrier, in 6, where barriers averaged 1.0 eV. Six slower ones hadn't ended, and neither search can find a mechanism that wasn't among its routes.", "On our structures, mostly of non-metals, VASP's single points repeated 133 of r²SCAN+rVV10's barriers to 0.008 eV on average (1% of their mean size), and 159 reaction energies to 0.012 eV (1%). A finer k-mesh moved such values by under 0.01 eV on average (under 1%), and by 0.17 eV at most.", "Energies are electronic ones, extrapolated to no smearing, with no zero-point, thermal or entropy terms and no spin–orbit coupling. They hold for this slab and coverage, and the slab's size wasn't varied for this case."], "reacting_bonds": {"site_and_mechanism": "the In atom enters the N–H bond", "bonds_to_form": ["In127–N5", "In127–H125"], "bonds_to_break": ["N5–H125"]}, "outcome": "One saddle was found on the path.", "values": [{"quantity": "barrier", "definition": "The energy of the saddle less that of the path's start.", "eV": {"r²SCAN+rVV10": 1.53, "HSE06-D3(BJ)": 1.68, "rev-vdW-DF2": 1.51, "RPBE": 1.51, "ωB97M-V": 1.78}, "agreement": "The slab's 4 methods with dispersion span 0.27 eV, or 18% of r²SCAN+rVV10's value.", "zero_point_term_to_add_eV": {"r²SCAN+rVV10": -0.16}}, {"quantity": "saddle's energy from the gas", "definition": "The energy of the saddle less that of the reactants apart. It's negative where the saddle lies below the gas's level.", "eV": {"r²SCAN+rVV10": 0.25, "HSE06-D3(BJ)": 0.31, "rev-vdW-DF2": 0.44, "RPBE": 1.12, "ωB97M-V": 0.55}, "agreement": "The slab's 4 methods with dispersion agree on the sign, and span 0.30 eV, or 120% of r²SCAN+rVV10's value. RPBE, without dispersion, has the same sign as r²SCAN+rVV10.", "zero_point_term_to_add_eV": {"r²SCAN+rVV10": -0.12}}, {"quantity": "reverse barrier", "definition": "The energy of the saddle less that of the path's end.", "eV": {"r²SCAN+rVV10": 1.24, "HSE06-D3(BJ)": 1.3, "rev-vdW-DF2": 1.08, "RPBE": 1.08, "ωB97M-V": 1.47}, "agreement": "The slab's 4 methods with dispersion span 0.39 eV, or 31% of r²SCAN+rVV10's value.", "zero_point_term_to_add_eV": {"r²SCAN+rVV10": -0.06}}, {"quantity": "adsorption energy", "definition": "The energy of the path's start less that of the reactants apart. It's negative where the gas binds, before it reacts. Only places near the reacting sites were searched.", "eV": {"r²SCAN+rVV10": -1.29, "HSE06-D3(BJ)": -1.38, "rev-vdW-DF2": -1.07, "RPBE": -0.39, "ωB97M-V": -1.23}, "agreement": "The slab's 4 methods with dispersion agree on the sign, and span 0.31 eV, or 24% of r²SCAN+rVV10's value. RPBE, without dispersion, has the same sign as r²SCAN+rVV10.", "zero_point_term_to_add_eV": {"r²SCAN+rVV10": 0.05}}, {"quantity": "reaction energy", "definition": "The energy of the path's end less that of the reactants apart. It's negative where the step releases energy. The product is the minimum in which this path ends, and may not be the lowest.", "eV": {"r²SCAN+rVV10": -1.0, "HSE06-D3(BJ)": -0.99, "rev-vdW-DF2": -0.64, "RPBE": 0.04, "ωB97M-V": -0.92}, "agreement": "The slab's 4 methods with dispersion agree on the sign, and span 0.36 eV, or 36% of r²SCAN+rVV10's value. RPBE, without dispersion, has the opposite sign to r²SCAN+rVV10.", "zero_point_term_to_add_eV": {"r²SCAN+rVV10": -0.06}}], "rate_constants": {"about": "log₁₀ of rates in s⁻¹ over one saddle at one site, by harmonic transition-state theory. Each takes its method's energies, and r²SCAN+rVV10's quantum vibrations of the atoms that the zero-point terms cover, with those under 50 cm⁻¹ raised to that. The spread is that of the methods with dispersion. It isn't the whole error, since tunnelling, other paths, anharmonic motion and the other atoms' entropy are left out. None is given where a barrier is too low for the theory, or from a molecule that the method binds by under 3kT. They haven't been checked against measurements, and aren't rates of growth or etching.", "tables": [{"of": "From the gas over the saddle. It's for a free site and an ideal gas at 1 Torr, and holds while adsorbed molecules mostly desorb again. None is given where they would mostly fill the site.", "rates": [{"celsius": 700, "log10_per_second": {"r²SCAN+rVV10": 1.2, "HSE06-D3(BJ)": 0.9, "rev-vdW-DF2": 0.2, "RPBE": -3.3, "ωB97M-V": -0.4}, "spread_in_decades": 1.6}, {"celsius": 900, "log10_per_second": {"r²SCAN+rVV10": 1.5, "HSE06-D3(BJ)": 1.2, "rev-vdW-DF2": 0.7, "RPBE": -2.3, "ωB97M-V": 0.2}, "spread_in_decades": 1.3}, {"celsius": 1100, "log10_per_second": {"r²SCAN+rVV10": 1.7, "HSE06-D3(BJ)": 1.5, "rev-vdW-DF2": 1.0, "RPBE": -1.5, "ωB97M-V": 0.6}, "spread_in_decades": 1.1}]}, {"of": "From the path's start over the saddle. The molecule can desorb instead, so this doesn't rank gases by how readily they react.", "rates": [{"celsius": 700, "log10_per_second": {"r²SCAN+rVV10": 5.9, "HSE06-D3(BJ)": 5.1, "rev-vdW-DF2": 6.0, "RPBE": 6.0, "ωB97M-V": 4.6}, "spread_in_decades": 1.4}, {"celsius": 900, "log10_per_second": {"r²SCAN+rVV10": 7.2, "HSE06-D3(BJ)": 6.5, "rev-vdW-DF2": 7.3, "RPBE": 7.3, "ωB97M-V": 6.1}, "spread_in_decades": 1.2}, {"celsius": 1100, "log10_per_second": {"r²SCAN+rVV10": 8.1, "HSE06-D3(BJ)": 7.5, "rev-vdW-DF2": 8.2, "RPBE": null, "ωB97M-V": 7.2}, "spread_in_decades": 1.0}]}, {"of": "Backwards from the path's end over the saddle.", "rates": [{"celsius": 700, "log10_per_second": {"r²SCAN+rVV10": 7.2, "HSE06-D3(BJ)": 6.9, "rev-vdW-DF2": 8.0, "RPBE": 8.0, "ωB97M-V": 6.0}, "spread_in_decades": 2.0}, {"celsius": 900, "log10_per_second": {"r²SCAN+rVV10": 8.3, "HSE06-D3(BJ)": 8.0, "rev-vdW-DF2": 9.0, "RPBE": 9.0, "ωB97M-V": 7.3}, "spread_in_decades": 1.7}, {"celsius": 1100, "log10_per_second": {"r²SCAN+rVV10": 9.0, "HSE06-D3(BJ)": 8.8, "rev-vdW-DF2": 9.6, "RPBE": 9.6, "ωB97M-V": 8.2}, "spread_in_decades": 1.4}]}]}, "states": {"about": "All of these are r²SCAN+rVV10's, unless a key names another method. An atom's number is its place in the cell, and a bonded neighbour is any atom within about 1.3 times the sum of the covalent radii, which at a saddle can be a mere contact. Energies count from the surface before the step, with any arriving gas far away. An imaginary wavenumber is from DFT's curvature along a direction that the optimiser's model gave, so its size is a lower limit. Stiff vibrations are the harmonic ones above 1300 cm⁻¹, of the atoms around the reacting bonds alone. A slab's gap and edges are those of the whole thin slab at its k-points, surface states and underside included, so they aren't the material's own. Those points omit Γ, so they can overstate even the slab's gap, and serve only to compare states. Where a molecule has no bound empty level, its LUMO is a state of its box. The dipole is the whole cell's, and is positive where its positive end is on top.", "in_order": [{"state": "the surface before the step", "is": "a minimum", "lengths_Å": {"N5–H125": 1.02}, "stiff_vibrations_per_cm": [3454], "bonded_neighbours_Å": {"N5": "H125 1.02, Ga18 1.94, Ga15 1.96, Ga19 1.96", "H125": "N5 1.02"}, "bader_charges_e": {"N5": -1.47, "H125": 0.35}, "gap_eV": {"r²SCAN+rVV10": 3.11, "HSE06-D3(BJ)": 3.84}, "band_edges_from_the_vacuum_eV": {"r²SCAN+rVV10": {"highest_filled": -4.45, "lowest_empty": -1.34}, "HSE06-D3(BJ)": {"highest_filled": -4.94, "lowest_empty": -1.1}}, "dipole_e_Å": 0.14}, {"state": "the arriving gas", "is": "a molecule of InCH₃", "stiff_vibrations_per_cm": [1431, 1431, 2997, 3074, 3075], "bonded_neighbours_Å": {"In127": "C128 2.23"}, "bader_charges_e": {"In127": 0.51}, "homo_lumo_gap_eV": {"r²SCAN+rVV10": 2.76, "HSE06-D3(BJ)": 3.22}}, {"state": "the path's start", "is": "a minimum", "energy_eV": -1.29, "lengths_Å": {"In127–N5": 3.7, "In127–H125": 3.08, "N5–H125": 1.02}, "stiff_vibrations_per_cm": [1443, 1452, 2966, 3039, 3081, 3376], "bonded_neighbours_Å": {"N5": "H125 1.02, Ga18 1.93, Ga15 1.94, Ga19 1.95", "H125": "N5 1.02", "In127": "C128 2.27, N1 2.37"}, "bader_charges_e": {"N5": -1.5, "H125": 0.36, "In127": 0.48, "sum over the atoms from the gas": -0.06}, "gap_eV": {"r²SCAN+rVV10": 2.05, "HSE06-D3(BJ)": 2.57}, "dipole_e_Å": -0.47, "other_bonds_since_the_reactants": "N1–In127 formed"}, {"state": "the saddle", "is": "a saddle", "energy_eV": 0.25, "lengths_Å": {"In127–N5": 3.33, "In127–H125": 1.81, "N5–H125": 1.82}, "angles_deg": {"H125–N5–In127": 24, "N5–H125–In127": 133}, "imaginary_wavenumber_per_cm": 615, "stiff_vibrations_per_cm": [1319, 1443, 1450, 3018, 3089, 3132], "bonded_neighbours_Å": {"N5": "Ga18 1.88, Ga15 1.89, Ga19 1.91", "H125": "In127 1.81", "In127": "H125 1.81, C128 2.18, N1 2.19"}, "bader_charges_e": {"N5": -1.56, "H125": -0.09, "In127": 0.98, "sum over the atoms from the gas": 0.58}, "gap_eV": {"r²SCAN+rVV10": 2.27, "HSE06-D3(BJ)": 2.86}, "dipole_e_Å": 0.1, "other_bonds_since_the_reactants": "N1–In127 formed"}, {"state": "the path's end", "is": "a minimum", "energy_eV": -1.0, "lengths_Å": {"In127–N5": 2.28, "In127–H125": 1.75, "N5–H125": 3.29}, "stiff_vibrations_per_cm": [1458, 1466, 1694, 3025, 3100, 3117], "bonded_neighbours_Å": {"N5": "Ga18 1.92, Ga15 1.93, Ga19 1.96, In127 2.28", "H125": "In127 1.75", "In127": "H125 1.75, C128 2.17, N5 2.28, N1 2.32"}, "bader_charges_e": {"N5": -1.64, "H125": -0.41, "In127": 1.33, "sum over the atoms from the gas": 0.93}, "gap_eV": {"r²SCAN+rVV10": 3.06, "HSE06-D3(BJ)": 3.87}, "dipole_e_Å": -0.12, "other_bonds_since_the_reactants": "N1–In127 formed"}]}, "structures": {"about": "Positions in Å of the reacting groups and the atoms that hold them, with the vacuum along +z. The slab is periodic in its plane, so two bonded atoms may be printed a cell apart. The minima and saddles are r²SCAN+rVV10's.", "the path's start": "N1 1.83 0.00 16.70; N5 1.83 3.18 16.63; Ga15 0.94 1.56 16.03; Ga18 3.67 3.18 16.01; Ga19 0.95 4.83 16.06; H125 1.84 3.13 17.65; In127 1.78 0.38 19.05; C128 1.91 -1.80 19.65; H129 1.96 -1.88 20.73; H130 1.03 -2.37 19.33; H131 2.80 -2.30 19.24", "the saddle": "N1 1.83 0.02 16.68; N5 1.83 3.15 16.70; Ga15 0.96 1.64 15.99; Ga18 3.60 3.19 16.05; Ga19 0.99 4.77 16.13; H125 1.87 2.32 18.31; In127 1.88 0.57 18.80; C128 1.91 -1.32 19.86; H129 1.94 -1.21 20.95; H130 1.02 -1.89 19.59; H131 2.79 -1.90 19.55", "the path's end": "N1 1.84 0.11 16.73; N5 1.84 3.07 16.74; Ga15 0.91 1.60 15.89; Ga18 3.62 3.17 16.03; Ga19 0.99 4.74 16.17; H125 0.31 1.58 19.24; In127 1.89 1.61 18.49; C128 3.68 1.57 19.73; H129 4.31 2.46 19.58; H130 3.38 1.54 20.77; H131 4.29 0.68 19.53"}, "run_times": ["relaxations with the learned potential PET-MAD and D3(BJ) (126 atoms): 21 s on 8 vCPUs (Intel Xeon).", "search for the step's paths with the learned potential PET-MAD and D3(BJ) (131 atoms): 2,044 s on 16 vCPUs (Intel Xeon).", "r²SCAN+rVV10 relaxation in our DFT code, with the learned potential PET-MAD choosing the steps, 2 runs (126 to 131 atoms): 48 to 123 s each on 16 vCPUs (AMD EPYC).", "r²SCAN+rVV10 single point in our DFT code, with a search for lower electronic states, 5 runs (126 to 131 atoms): 114 to 670 s each on 16 vCPUs (AMD EPYC, AMD EPYC 9755, Intel Xeon).", "r²SCAN+rVV10 relaxation of a molecule in our DFT code, with the learned potential PET-MAD choosing the steps (5 atoms): 15 s on 8 vCPUs (AMD EPYC).", "r²SCAN+rVV10 single point of a molecule in our DFT code, with a search for lower electronic states (5 atoms): 22 s on 8 vCPUs (AMD EPYC).", "r²SCAN+rVV10 search for saddles and their ends in our DFT code, with the learned potential PET-MAD choosing the steps (131 atoms): 896 s on 16 vCPUs (AMD EPYC).", "rev-vdW-DF2 single point of a molecule in our DFT code, with a search for lower electronic states (5 atoms): 11 s on 8 vCPUs (AMD EPYC).", "RPBE single point of a molecule in our DFT code, with a search for lower electronic states (5 atoms): 6 s on 8 vCPUs (AMD EPYC).", "HSE06-D3(BJ) single point of a molecule in our DFT code, with a search for lower electronic states (5 atoms): 13 s on 8 vCPUs (AMD EPYC).", "ωB97M-V single point of a molecule in our DFT code, with a search for lower electronic states (5 atoms): 35 s on 8 vCPUs (AMD EPYC).", "rev-vdW-DF2 single point in our DFT code, with a search for lower electronic states (126 atoms): 146 s on 16 vCPUs (AMD EPYC).", "RPBE single point in our DFT code, with a search for lower electronic states (126 atoms): 114 s on 16 vCPUs (AMD EPYC 9755).", "HSE06-D3(BJ) single point in our DFT code, with a search for lower electronic states (126 atoms): 1,635 s on 16 vCPUs (AMD EPYC 9755).", "ωB97M-V single point in our DFT code, with a search for lower electronic states (126 atoms): 2,800 s on 16 vCPUs (Intel Xeon).", "rev-vdW-DF2 single points on 3 structures in our DFT code, with a search for lower electronic states (131 atoms): 414 s on 16 vCPUs (Intel Xeon 6975P-C).", "RPBE single points on 3 structures in our DFT code, with a search for lower electronic states (131 atoms): 315 s on 16 vCPUs (Intel Xeon).", "HSE06-D3(BJ) single points on 3 structures in our DFT code, with a search for lower electronic states (131 atoms): 88 s on one H100.", "ωB97M-V single points on 3 structures in our DFT code, with a search for lower electronic states (131 atoms): 177 s on one H100.", "r²SCAN+rVV10 force constants by finite differences in our DFT code, 4 runs (126 to 131 atoms): 944 to 2,122 s each on 16 vCPUs (AMD EPYC 9755, Intel Xeon, Intel Xeon 6975P-C).", "r²SCAN+rVV10 force constants by finite differences in our DFT code (5 atoms): 117 s on 8 vCPUs (AMD EPYC 9755)."]}